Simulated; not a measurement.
{"formula": "Cs2Ca3Cl8", "space_group": "C2/m", "property": "effective masses", "method": {"name": "r²SCAN+rVV10 without spin–orbit coupling or phonons, as the bare bands' conductivity masses, averaged over each edge's carriers at 300 K", "program": "The DFT code and BoltzTraP2 26.3.1", "known_error": "We have no test on bands as narrow as its holes', whose masses depend strongly on the functional, and whose real carriers often hop as small polarons, while in our tests the electrons' masses of 12 semiconductors were 8% off HSE06's."}, "notes": ["A carrier's mass is the harmonic mean over directions.", "The distance to the next band is the least at one k-point, among the states within 0.1 eV of the edge.", "Coordinates of k are in the reciprocal axes of the conventional cell.", "The remaining notes are on the crystal's structure and ground state.", "The gap of a halide in r²SCAN+rVV10 is typically 25 to 35% too narrow, by our tests."], "structure": {"cell": {"a": 16.359, "b": 8.241, "c": 7.076, "beta": 108.06}, "sites": [["Cs", "4i", 0.2675, 0, 0.83], ["Ca", "2a", 0, 0, 0], ["Ca", "4h", 0, 0.2586, 0.5], ["Cl", "4i", 0.0928, 0, 0.4002], ["Cl", "4i", 0.3931, 0, 0.5308], ["Cl", "8j", 0.0956, 0.226, 0.888]], "relaxed_in": "r²SCAN+rVV10", "starting_structure": "a calculated one from the Alexandria database"}, "values": {"electron_mass_mₑ": 0.53, "electron_masses_by_direction_mₑ": {"along b": 0.47, "at 4° from [10−1]": 0.56, "at 23° from the normal to the ab plane": 0.58}, "electron_density_of_states_mass_mₑ": 0.52, "effective_density_of_conduction_states_at_300_K_per_cm3": 9.4e+18, "conduction_bottom_at": "Γ", "distance_to_the_next_conduction_band_eV": 0.56, "hole_mass_mₑ": 8.3, "hole_masses_by_direction_mₑ": {"along b": 3.7, "at 6° from c": 15, "at 6° from the normal to the bc plane": 38}, "hole_density_of_states_mass_mₑ": 9.6, "effective_density_of_valence_states_at_300_K_per_cm3": 7.5e+20, "valence_top_at": "zone-boundary point k = (0.5, 0.5, −0.5)", "distance_to_the_next_valence_band_eV": 0.0}, "ground_state": {"method": "r²SCAN+rVV10", "program": "dft", "energy_above_hull_meV_per_atom": 57, "magnetic_order": "none"}, "run_times": {"this_property": ["r²SCAN+rVV10 single point with band energies, 5 runs (13 atoms, 24 k-points): from 6 s (bands at 37 k-points) to 49 s (bands at 320 k-points) on 16 vCPUs, summing to 2.6 min.", "r²SCAN+rVV10 single point with band energies (13 atoms, 24 k-points, bands at 1 k-point): 20 s on 4 vCPUs (Intel Xeon).", "BoltzTraP2, band interpolation and Boltzmann transport (13 atoms, 8 bands, 514 irreducible k-points): 7 s on 4 vCPUs (Intel Xeon).", "Together these used 44 vCPU-minutes."]}}